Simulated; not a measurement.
{"formula": "AlTi7N8", "space_group": "Fm-3m", "property": "plasma frequency and Fermi velocity", "method": {"name": "r²SCAN", "program": "The DFT code and BoltzTraP2 26.3.1", "known_error": "In our tests on 28 metals, its plasma frequencies missed the measured ones by 13% in the median and were mostly too high, most of all in the magnets Fe and FeSn, at 1.7 and 2.6 times the measured."}, "notes": ["BoltzTraP2 interpolated the bands from 2168 irreducible k-points. The sums over the Fermi surface are at 300 K, without spin–orbit coupling. The plasma frequency is Drude's, unscreened. All electrons are taken to have one mean free path λ, which isn't calculated. Correlations that make electrons heavier are left out."], "structure": {"cell": {"a": 8.427}, "sites": [["Al", "4a", 0, 0, 0], ["Ti", "4b", 0.5, 0.5, 0.5], ["Ti", "24d", 0, 0.25, 0.25], ["N", "8c", 0.25, 0.25, 0.25], ["N", "24e", 0.2422, 0, 0]], "relaxed_in": "r²SCAN", "starting_structure": "an ordered model of a disordered alloy, made by putting other elements into a structure from the Materials Project or the Crystallography Open Database and relaxing it with the learned potential PET-OMat"}, "values": {"plasma_frequency_eV": 5.58, "rms_fermi_velocity_1e5_m_per_s": 5.21, "resistivity_times_mean_free_path_1e-16_ohm_m2": 8.83}, "ground_state": {"method": "r²SCAN", "program": "dft", "energy_above_hull_meV_per_atom": 72, "magnetic_order": "none"}, "run_times": {"this_property": ["r²SCAN single point with band energies, 2 runs (16 atoms, 7×7×7 k-mesh): 8 s (bands at 29 k-points) and 13 s (bands at 56 k-points) on 4 vCPUs (AMD EPYC).", "r²SCAN single point with band energies, 10 runs (16 atoms, 7×7×7 k-mesh): from 8 s (bands at 320 k-points) to 24 s (bands at 1,084 k-points) on 16 vCPUs, summing to 2.3 min.", "BoltzTraP2, band interpolation and Boltzmann transport, 6 runs (16 atoms, 7 bands): from 6 s (29 irreducible k-points) to 67 s (2,168 irreducible k-points) on 4 vCPUs (Intel Xeon), summing to 1.9 min.", "Together these used 45 vCPU-minutes."]}}